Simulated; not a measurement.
{"formula": "BaDy2NiO5", "space_group": "Immm", "property": "electronic permittivity and Born charges", "method": {"name": "HSE06 perturbation theory, with the ions held, on the structure from r²SCAN+U (U = 2.4 eV on Ni), in its magnetic order and averaged over that order's domains", "program": "our DFT code", "known_error": "In our tests of HSE06 on 15 magnetic insulators, beside four in which it gave no value or didn't finish, the electronic permittivity was typically 6% from the measured one, and no crystal's mean error was much over 10%, except in two compounds of Eu, whose values were 20 and 51% too high, but no tested crystal had 4f in the core."}, "notes": ["The indices and the reflectance, at normal incidence, hold well below the gap and above the vibrations, and the polarisability is by Clausius and Mossotti's relation. A single permittivity is a mean over directions, and the single index and the reflectance follow from the mean electronic permittivity. The principal indices are listed lowest first, and the birefringence is their spread.", "Tensors have x along a and y in the plane of a and b, and a Born tensor is that of the atom at its site's listed position, with a row for each direction of the field. An element's sites are numbered in the structure's order.", "The structure's stability wasn't tested in HSE06.", "The remaining notes are on the crystal's structure and ground state.", "Dy is calculated as trivalent, with its 4f electrons held in the core, so their moment and levels are left out. Its PAW file is pslibrary's, regenerated with an added f projector that was set by agreement with VASP.", "In our tests on oxides of divalent Mn or Ni, the gap in r²SCAN with a U was mostly too narrow, by up to 1.8 eV.", "r²SCAN+U can choose the wrong magnetic order, or give one to a crystal that really has none."], "structure": {"cell": {"a": 3.765, "b": 5.754, "c": 11.338}, "sites": [["Ba", "2a", 0, 0, 0], ["Dy", "4j", 0.5, 0, 0.2971], ["Ni", "2c", 0.5, 0.5, 0], ["O", "2d", 0.5, 0, 0.5], ["O", "8l", 0, 0.2399, 0.3505]], "relaxed_in": "r²SCAN+U (U = 2.4 eV on Ni)", "starting_structure": "a measured one from the Crystallography Open Database"}, "values": {"electronic_permittivity": 4.13, "refractive_index": 2.03, "principal_refractive_indices": [2.019, 2.026, 2.054], "birefringence": 0.035, "reflectance_below_the_gap": 0.116, "electronic_polarisability_Å3_per_formula_unit": 15.0, "electronic_permittivity_tensor": [[4.1, 0, 0], [0, 4.08, 0], [0, 0, 4.22]], "born_charges_e": [{"site": "Ba", "mean": 2.85, "tensor": [[2.78, 0, 0], [0, 3.22, 0], [0, 0, 2.54]]}, {"site": "Dy", "mean": 3.69, "tensor": [[3.6, 0, 0], [0, 3.56, 0], [0, 0, 3.91]]}, {"site": "Ni", "mean": 1.86, "tensor": [[1.81, 0, 0], [0, 1.59, 0], [0, 0, 2.18]]}, {"site": "O1", "mean": -2.29, "tensor": [[-2.49, 0, 0], [0, -1.71, 0], [0, 0, -2.68]]}, {"site": "O2", "mean": -2.45, "tensor": [[-2.33, 0, 0], [0, -2.56, 0.41], [0, 0.47, -2.46]]}]}, "ground_state": {"method": "r²SCAN+U", "program": "our DFT code", "energy_above_hull_meV_per_atom": 5, "magnetic_order_without_4f_moments": "antiferromagnetic"}, "run_times": {"this_property": ["Our DFT code, HSE06 single point (18 atoms, 3×3×3 k-mesh, spin-polarised): 2.9 min on 16 vCPUs (AMD EPYC).", "Our DFT code, HSE06 DFPT permittivity and Born charges with their ground state (18 atoms, 3×3×3 k-mesh, spin-polarised): 10 min on 32 vCPUs (Intel Xeon).", "Together these used 6.2 vCPU-hours."]}}